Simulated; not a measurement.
{"fragment": "CH3O", "formula": "CH3O", "face": "CoSi₂(111)", "about": "Part of a network of reactions for the thermal atomic layer deposition of CoSi2 on itself. The slab was cut from the crystal at rev-vdW-DF2's lattice (a = 5.349 Å), and is 10.7 Å thick, with its lowest 50% of atoms held and Si outermost. In rev-vdW-DF2 it had the lowest surface energy of 18 endings of 9 low-index faces that aren't polar, each in its smallest cell, at chemical potentials midway between those of the film's equilibria with its two neighbouring solids. In rev-vdW-DF2's tests of this slab with Cl, CO and an adatom, a finer k-mesh than the energies' moved an energy of adsorption by up to 0.02 eV (1.6%), a wider cell (where the site was the same) by 0.01 eV (1.2%), and more held layers by 0.09 eV (7.5%), where the percentages are of those energies' mean size.", "method": "Plane-wave PAW DFT. rev-vdW-DF2 made the structures and vibrations, from starts that learned potentials proposed, and r²SCAN+rVV10, optB88-vdW and RPBE are single points on those structures. optB88-vdW is close kin to rev-vdW-DF2, so their agreement shows little, and RPBE has no dispersion, so it binds large fragments too weakly. A star marks what is adsorbed. Each fragment is alone in its cell on a clean face, where a film that grows is crowded and rough. Energies are electronic, with no zero-point energy unless they say so. The slab is Co36Si72, with its lowest 54 atoms held, in a cell of 1.12 nm² by 27.5 Å, with a dipole correction. Its k-mesh is 2×2 shifted for structures and 3×3 shifted for energies, which are extrapolated from a Gaussian smearing of 0.2 eV. Each energy had a search for lower electronic states. rev-vdW-DF2's also tested for a magnet, and the other methods have spin only where it found one. Free molecules and solids were relaxed in rev-vdW-DF2 too, in cells and meshes of their own, and each method has one cutoff for them and the slab. Atoms count as bonded within 1.22 times the sum of their covalent radii plus 0.1 Å, and hollows of different stacking aren't told apart. Wavenumbers are with the slab held still, so by the reduced mass the stretch of a bond to one of its atoms is too low, by up to about half where that atom is much the lighter.", "search": "The learned potential PET-MAD relaxed 40 starts, which were made by docking it at random sites. It then tried 16 changes to the lowest. Another learned potential relaxed 96 more starts. DFT relaxed 4 of the proposed structures.", "known_errors": ["Against 9 binding energies of H, O and small molecules on Ru, Rh and Ir, derived from measurements, the mean absolute error was 0.33 eV (29% of the mean size) in rev-vdW-DF2, 0.49 (43%) in r²SCAN+rVV10, 0.33 (29%) in optB88-vdW and 0.29 (25%) in RPBE. In rev-vdW-DF2, all of them were too strong. RPBE's error is mostly that of NH₃ and two alkanes, which it binds too weakly or not at all. In rev-vdW-DF2, 7 differences between them of over 0.2 eV (0.61 on average) were 25% off, and 100% had the right sign. So rev-vdW-DF2 missed our pass mark (0.2 eV and 25%, with differences under 50% off and 85% right in sign). Trends between faces are barely tested. No measured case had a halogen, a precursor or a large ligand, or was on Mo or a compound.", "A random 75 early fragments were searched again, about three times as hard and from another seed. In rev-vdW-DF2 that found a state over 0.1 eV lower (3% of a mean formation energy) in 6 of them, by at most 0.8 eV. The larger ones among them had had about 50 to 65 starts on PET-MAD, where later ones have 112."], "first_starts_that_became_something_else_on_PET-MAD": {"HCHO* + H*": 2}, "formation_energy_eV": {"reaction": "CH4(g) + H2O(g) → CH3O* + 1.5 H2(g)", "rev-vdW-DF2": 0.31, "r²SCAN+rVV10": 0.31, "optB88-vdW": 0.2, "RPBE": 0.92, "range": "0.72 eV, 166% of their mean size (0.11 eV without RPBE)", "signs": "agree"}, "in_rev-vdW-DF2": {"bonded": "O to 1 Si", "bonds_to_the_slab_Å": {"O5–Si(s)": [1.66]}, "own_bonds_Å": {"C1–H2": 1.1, "C1–H3": 1.1, "C1–H4": 1.1, "C1–O5": 1.43}, "bader_charge_e": -0.8, "bader_charges_e": {"C1": 0.49, "H2": 0.01, "H3": 0.03, "H4": 0.01, "O5": -1.34}, "work_function_eV": {"clean": 5.15, "with_it": 4.94}, "largest_move_of_a_slab_atom_Å": 0.09, "poses_and_their_eV_above_it_on_the_structures_mesh": [["O to 1 Si", 0.0], ["O to 1 Co and 1 Si", 0.02]], "structure_Å": "C1 0.00 0.00 2.65; H2 0.87 0.66 2.48; H3 0.04 -0.40 3.67; H4 -0.93 0.58 2.52; O5 0.03 -1.11 1.75; Si(s) 0.01 -1.05 0.09"}, "run_times": ["a search for a fragment's poses with the learned potential PET-MAD (113 atoms): 335 s on 16 vCPUs (AMD EPYC).", "relaxations with a learned potential, and not DFT (113 atoms): 12 s on one shared H100.", "rev-vdW-DF2 relaxation of a slab, 5 runs (108 to 113 atoms): 32 to 154 s each on 16 vCPUs (AMD EPYC).", "rev-vdW-DF2 single point on a slab, with a search for lower electronic states, 4 runs (108 to 113 atoms): 19 to 491 s each on 16 vCPUs (AMD EPYC).", "r²SCAN+rVV10 single point on a slab, with a search for lower electronic states, 2 runs (108 to 113 atoms): 115 to 217 s each on 16 vCPUs (AMD EPYC).", "optB88-vdW single point on a slab, with a search for lower electronic states, 2 runs (108 to 113 atoms): 45 to 82 s each on 16 vCPUs (AMD EPYC).", "RPBE single point on a slab, with a search for lower electronic states, 2 runs (108 to 113 atoms): 34 to 64 s each on 16 vCPUs (AMD EPYC).", "rev-vdW-DF2 force constants of an adsorbate by finite differences in the DFT code (113 atoms): 705 s on 16 vCPUs (AMD EPYC)."]}